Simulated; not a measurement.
{"formula": "MnGa2SbO8", "space_group": "Cmmm", "property": "band gap", "method": {"name": "HSE06, without phonons or spin–orbit coupling", "program": "The DFT code, with its own PAW data", "known_error": "In our tests on 44 magnetic insulators of 3d metals, HSE06 missed the measured gap, mostly an edge of absorption, by 0.7 eV on average, and was usually too wide."}, "notes": ["HSE06 can hold up moments and open a false gap in a compound that is really a metal, as many with one d electron or a mixed valence are.", "HSE06 with spin–orbit coupling isn't set up here for magnets.", "Spin–orbit coupling, which is left out, may change this gap.", "The remaining notes are on the crystal's structure and ground state.", "r²SCAN+U can choose the wrong magnetic order, or give one to a crystal that really has none."], "caution": "The crystal's structure or ground state is in some doubt; see the notes after the results.", "structure": {"cell": {"a": 6.35, "b": 6.465, "c": 5.993}, "sites": [["Mn", "2a", 0, 0, 0], ["Ga", "4l", 0, 0.5, 0.2489], ["Sb", "2d", 0, 0, 0.5], ["O", "4g", 0.2963, 0, 0], ["O", "4h", 0.3068, 0, 0.5], ["O", "8n", 0, 0.1932, 0.2391]], "relaxed_in": "r²SCAN+U (U = 1.7 eV on Mn)", "starting_structure": "a calculated one from the Alexandria database"}, "values": {"band_gap_eV": 0.71, "gap_type": null, "least_direct_gap_eV": null, "band_gap_with_spin_orbit_eV": null, "sizes_of_the_largest_moments_within_atomic_spheres_μB": {"Mn": 2.71, "O": 0.71}}, "ground_state": {"method": "r²SCAN+U", "program": "dft", "energy_above_hull_meV_per_atom": 88, "band_gap_eV": 0.0, "band_gap_with_spin_orbit_eV": 0.0, "magnetic_order": "ferromagnetic", "kind_of_order_is_decided_in_this_method": false}, "notes_on_the_results": {"notes": ["By itself the majority spin has a gap of 0.72 eV, and the minority spin one of 3.16.", "The band edges were sought over the whole zone, but the least direct gap wasn't.", "HSE06's state is the lowest that the DFT code found in a search among other orbitals, spin states and valences, in the ground state's cell and magnetic order.", "It lies 5.8 meV per atom below the state that HSE06 reaches without a search, which has no gap.", "Atoms of O whose moments are alike in size in r²SCAN+U, at about 0.32 μB, have from 0.07 to 0.71 μB in it.", "Its electrons have less symmetry than the structure, which wasn't relaxed in that state.", "A distortion would probably widen the gap.", "The search can miss a lower state, and doesn't try orders of the charges or orbitals that need a larger cell.", "The gap is from a k-mesh of 108 points, and changes by under 1% on one of 256.", "The structure was relaxed as a metal's, since r²SCAN+U leaves it no gap.", "The remaining notes are on the crystal's structure and ground state.", "The magnetic order is undecided, since the lowest states are too close to rank with confidence.", "The crystal comes out as a metal with its U, which suits insulators: a U favours moments, and an order of charges or orbitals that would open a gap can be missed."]}, "run_times": {"this_property": ["HSE06 single point (12 atoms, 108 k-points, spin-polarised): 27 s on 16 vCPUs (Intel Xeon).", "HSE06 search for a lower state of the electrons (12 atoms, 108 k-points, spin-polarised): 6.2 min on 16 vCPUs (Intel Xeon).", "HSE06 single point with a search for the band edges (12 atoms, 108 k-points, spin-polarised): 34 s on 16 vCPUs (Intel Xeon).", "HSE06 single point with a search for the band edges, on a denser k-mesh (12 atoms, 256 k-points, spin-polarised): 77 s on 16 vCPUs (Intel Xeon).", "Together these used 2.3 vCPU-hours."]}}